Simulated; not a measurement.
{"formula": "Mn3Ru", "space_group": "Immm", "property": "magnetic moments under pressure", "method": {"name": "r²SCAN, from cells of slightly less and more volume with the shape and atoms relaxed, at 0 K", "program": "dft", "known_error": "In our tests of r²SCAN on three strongly magnetic metals, the net moment's fall with pressure was within 12% of the measured one in two of them, but three times too small in YFe₂, and in 29 crystals whose d ln m/d ln V was 1 or more, another meta-GGA found no magnetic order in half, and typically differed by a factor of two in the rest."}, "notes": ["r²SCAN can give V, Cr or Mn moments that are too large, or that the real metal lacks, and may then make it far too soft. In one test, on ten metals in which a third or more of the atoms were of those elements and had at least 1 μB, three bulk moduli were 24 to 43% below the measured ones, and the rest within 18%.", "The remaining notes are on the crystal's structure and ground state.", "A non-collinear magnetic order, of which none was calculated, may be lower.", "r²SCAN can give a metal moments that are too large, or that the real one lacks, and can choose the wrong order.", "r²SCAN's large moments on Mn made several metals' volumes over 5% too large in our tests."], "structure": {"cell": {"a": 3.307, "b": 4.086, "c": 16.338}, "sites": [["Mn", "2a", 0, 0, 0], ["Mn", "2c", 0.5, 0.5, 0], ["Mn", "4i", 0, 0, 0.2461], ["Mn", "4j", 0.5, 0, 0.1251], ["Ru", "4j", 0.5, 0, 0.3752]], "relaxed_in": "r²SCAN", "starting_structure": "a calculated one from the Alexandria database"}, "values": {"log_moment_slope_with_log_volume": 0.72, "hydrostatic_bulk_modulus_GPa": 128}, "ground_state": {"method": "r²SCAN", "program": "dft", "energy_above_hull_meV_per_atom": 6, "magnetic_order": "antiferromagnetic"}, "notes_on_the_results": {"notes": ["With 2% less and more volume (steps of 0.02 in ln V), and the shape and atoms relaxed, in the same magnetic order, the pressure changes by +2.70 and −2.42 GPa, which is a bulk modulus of 128 GPa. Each 1% of volume changes a by 0.10%, b by 0.44% and c by 0.46%.", "The integral of the spin density's size, which is 2.97 μB per atom, changes by −1.45% when squeezed and by +1.42% when stretched, so d ln m/d ln V is 0.72.", "The remaining notes are on the crystal's structure and ground state.", "The crystal's relaxation began in space group I4/mmm with 8 atoms in the primitive cell, and didn't keep that symmetry.", "The crystal lies 6 meV per atom above another structure of this formula, one from our own calculations in space group P4/mmm."]}, "run_times": {"this_property": ["r²SCAN relaxation in a fixed cell, 6 runs (16 atoms, 396 k-points, spin-polarised, 3 steps): 65 s to 2.5 min each on 16 vCPUs (Intel Xeon), summing to 11 min."]}}